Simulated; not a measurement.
{"formula": "BaCaGe3", "space_group": "Cmcm", "property": "Bader charges", "method": {"name": "r²SCAN, with Bader's analysis of the density", "program": "our DFT code", "known_error": "In our tests on over 100 crystals, our DFT code's and VASP's mean charges of an element differed by 0.01 e in the median, and by about 0.3 e at most, in perchlorates, where our DFT code's match a calculation with all the electrons."}, "notes": ["Sites are numbered by element in the order of the structure's list, and are given only where an element's atoms differ by 0.05 e or more.", "A Bader charge is not an oxidation state: in a salt it's usually smaller, and in an alloy it also counts how the atoms share the space.", "Our own script averages the atoms' charges, and gives any maximum of the density on a bond between two like atoms of a non-metal or metalloid to those atoms.", "Electrons between the atoms, as in an electride, count as an atom's unless the density has a maximum there."], "structure": {"cell": {"a": 4.706, "b": 28.379, "c": 4.092}, "sites": [["Ba", "4c", 0, 0.0787, 0.25], ["Ca", "4c", 0, 0.7948, 0.25], ["Ge", "4c", 0, 0.3679, 0.25], ["Ge", "4c", 0, 0.4754, 0.25], ["Ge", "4c", 0, 0.6864, 0.25]], "relaxed_in": "r²SCAN", "starting_structure": "a calculated one from the Alexandria database"}, "values": {"mean_charges_e": {"Ba": 1.26, "Ca": 1.37, "Ge": -0.88}, "charges_of_unlike_sites_e": {"Ge1": -0.83, "Ge2": -0.6, "Ge3": -1.2}, "mean_basin_volumes_Å3": {"Ba": 27.9, "Ca": 15.5, "Ge": 31.1}}, "ground_state": {"method": "r²SCAN", "program": "our DFT code", "energy_above_hull_meV_per_atom": 59, "magnetic_order": "none"}, "run_times": {"this_property": ["Our DFT code, r²SCAN single point with Bader charges (10 atoms, 336 k-points): 40 s on 4 vCPUs (AMD EPYC)."]}}